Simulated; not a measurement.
{"formula": "LiSr2Al(CN2)4", "space_group": "C2/c", "property": "infrared spectrum", "method": {"name": "r²SCAN, from the harmonic vibrations at Γ and the Born charges", "program": "dft", "known_error": "In our tests of r²SCAN on 200 measured infrared and Raman lines of 41 crystals, half of the frequencies were within 1.6% and nine in ten within 7%, soft ones worst, but no intensity was compared with a measurement."}, "notes": ["By symmetry, the optical modes are 22Ag + 26Bg, seen in Raman spectra alone; and 21Au + 24Bu, seen in infrared spectra alone.", "Only a few kinds of bond are examined in naming a mode's motion, so it may also stretch others.", "The lines are at their harmonic, transverse frequencies. Stability away from Γ wasn't calculated. Intensities are areas, averaged over directions and for a mole of the formula as it's written. A relative one has the largest as 100, and is null where symmetry forbids the line. Brackets give the direction of the field that is absorbed. Only the main shares of the kinetic energy are given.", "The remaining notes are on the crystal's structure and ground state.", "The gap in r²SCAN is typically 20 to 30% too narrow, by our tests."], "caution": "Some of these results are doubtful; see the notes after them.", "structure": {"cell": {"a": 7.242, "b": 19.869, "c": 7.246, "beta": 119.51}, "sites": [["Li", "4e", 0, 0.1315, 0.25], ["Sr", "4e", 0, 0.6262, 0.25], ["Sr", "4e", 0, 0.8745, 0.25], ["Al", "4e", 0, 0.3669, 0.25], ["C", "8f", 0.1253, 0.2511, 0.1241], ["C", "8f", 0.233, 0.4774, 0.4813], ["N", "8f", 0.1203, 0.3136, 0.1287], ["N", "8f", 0.134, 0.1907, 0.1157], ["N", "8f", 0.219, 0.4145, 0.4678], ["N", "8f", 0.2514, 0.4626, -0.0009]], "relaxed_in": "r²SCAN", "starting_structure": "a calculated one from the Materials Cloud three-dimensional crystals database, as copied in the data set Massive Atomic Diversity"}, "values": {"infrared_active_lines": 45, "strongest_line_cm-1": 2124, "its_intensity_km_per_mol": 11024, "total_intensity_km_per_mol": 16283, "highest_polar_longitudinal_frequency_cm-1": 2267, "lines": [{"frequency_cm-1": 12, "symmetry": "Bg", "relative_intensity": null, "raman_active": true, "kinetic_energy": "Sr 68%, N 26%"}, {"frequency_cm-1": 46, "symmetry": "Bg", "relative_intensity": null, "raman_active": true, "kinetic_energy": "Sr 60%, N 32%"}, {"frequency_cm-1": 56, "symmetry": "Bu (⊥ b)", "relative_intensity": 2, "raman_active": false, "kinetic_energy": "N 52%, Sr 27%, C 20%", "motion": "shifts CN₂ groups"}, {"frequency_cm-1": 57, "symmetry": "Bg", "relative_intensity": null, "raman_active": true, "kinetic_energy": "Sr 48%, N 34%"}, {"frequency_cm-1": 59, "symmetry": "Bg", "relative_intensity": null, "raman_active": true, "kinetic_energy": "N 40%, Sr 39%"}, {"frequency_cm-1": 64, "symmetry": "Bu (⊥ b)", "relative_intensity": 0, "raman_active": false, "kinetic_energy": "Sr 85%"}, {"frequency_cm-1": 84, "symmetry": "Ag", "relative_intensity": null, "raman_active": true, "kinetic_energy": "Sr 57%, N 31%"}, {"frequency_cm-1": 90, "symmetry": "Au (∥ b)", "relative_intensity": 0, "raman_active": false, "kinetic_energy": "Sr 54%, N 34%"}, {"frequency_cm-1": 94, "symmetry": "Ag", "relative_intensity": null, "raman_active": true, "kinetic_energy": "N 51%, Sr 31%, C 17%"}, {"frequency_cm-1": 95, "symmetry": "Au (∥ b)", "relative_intensity": 0, "raman_active": false, "kinetic_energy": "N 50%, Sr 30%, C 20%", "motion": "shifts CN₂ groups"}, {"frequency_cm-1": 106, "symmetry": "Ag", "relative_intensity": null, "raman_active": true, "kinetic_energy": "Sr 54%, N 26%"}, {"frequency_cm-1": 113, "symmetry": "Bg", "relative_intensity": null, "raman_active": true, "kinetic_energy": "N 87%", "motion": "turns CN₂ groups"}, {"frequency_cm-1": 137, "symmetry": "Au (∥ b)", "relative_intensity": 0, "raman_active": false, "kinetic_energy": "N 94%", "motion": "turns CN₂ groups"}, {"frequency_cm-1": 137, "symmetry": "Bg", "relative_intensity": null, "raman_active": true, "kinetic_energy": "N 39%, Sr 25%, Al 19%"}, {"frequency_cm-1": 140, "symmetry": "Ag", "relative_intensity": null, "raman_active": true, "kinetic_energy": "N 90%", "motion": "turns CN₂ groups"}, {"frequency_cm-1": 143, "symmetry": "Bu (⊥ b)", "relative_intensity": 0, "raman_active": false, "kinetic_energy": "N 75%", "motion": "turns CN₂ groups"}, {"frequency_cm-1": 151, "symmetry": "Bu (⊥ b)", "relative_intensity": 0, "raman_active": false, "kinetic_energy": "Sr 39%, N 35%, Al 18%"}, {"frequency_cm-1": 159, "symmetry": "Bu (⊥ b)", "relative_intensity": 0, "raman_active": false, "kinetic_energy": "Sr 56%, N 31%"}, {"frequency_cm-1": 159, "symmetry": "Bg", "relative_intensity": null, "raman_active": true, "kinetic_energy": "Sr 53%, N 30%"}, {"frequency_cm-1": 159, "symmetry": "Ag", "relative_intensity": null, "raman_active": true, "kinetic_energy": "N 45%, C 20%", "motion": "shifts CN₂ groups"}, {"frequency_cm-1": 178, "symmetry": "Au (∥ b)", "relative_intensity": 2, "raman_active": false, "kinetic_energy": "Sr 49%, N 27%"}, {"frequency_cm-1": 178, "symmetry": "Ag", "relative_intensity": null, "raman_active": true, "kinetic_energy": "N 74%, C 25%", "motion": "shifts CN₂ groups"}, {"frequency_cm-1": 182, "symmetry": "Au (∥ b)", "relative_intensity": 0, "raman_active": false, "kinetic_energy": "N 93%", "motion": "turns CN₂ groups"}, {"frequency_cm-1": 191, "symmetry": "Bu (⊥ b)", "relative_intensity": 0, "raman_active": false, "kinetic_energy": "N 60%, C 24%", "motion": "shifts CN₂ groups"}, {"frequency_cm-1": 191, "symmetry": "Bg", "relative_intensity": null, "raman_active": true, "kinetic_energy": "N 54%, C 23%, Sr 17%", "motion": "shifts CN₂ groups"}, {"frequency_cm-1": 201, "symmetry": "Bu (⊥ b)", "relative_intensity": 0, "raman_active": false, "kinetic_energy": "N 60%, C 24%", "motion": "shifts CN₂ groups"}, {"frequency_cm-1": 202, "symmetry": "Bg", "relative_intensity": null, "raman_active": true, "kinetic_energy": "N 63%, C 16%, Sr 16%"}, {"frequency_cm-1": 212, "symmetry": "Bu (⊥ b)", "relative_intensity": 0, "raman_active": false, "kinetic_energy": "N 60%, Sr 26%"}, {"frequency_cm-1": 212, "symmetry": "Bg", "relative_intensity": null, "raman_active": true, "kinetic_energy": "N 63%, Sr 23%"}, {"frequency_cm-1": 236, "symmetry": "Bg", "relative_intensity": null, "raman_active": true, "kinetic_energy": "N 58%, Sr 24%"}, {"frequency_cm-1": 239, "symmetry": "Ag", "relative_intensity": null, "raman_active": true, "kinetic_energy": "N 50%, Sr 26%, C 19%", "motion": "shifts CN₂ groups"}, {"frequency_cm-1": 243, "symmetry": "Au (∥ b)", "relative_intensity": 0, "raman_active": false, "kinetic_energy": "N 55%, C 25%", "motion": "shifts CN₂ groups"}, {"frequency_cm-1": 249, "symmetry": "Au (∥ b)", "relative_intensity": 0, "raman_active": false, "kinetic_energy": "N 66%, C 24%", "motion": "shifts CN₂ groups"}, {"frequency_cm-1": 250, "symmetry": "Bu (⊥ b)", "relative_intensity": 2, "raman_active": false, "kinetic_energy": "Li 70%, N 20%"}, {"frequency_cm-1": 257, "symmetry": "Bg", "relative_intensity": null, "raman_active": true, "kinetic_energy": "Li 60%, N 33%"}, {"frequency_cm-1": 257, "symmetry": "Bu (⊥ b)", "relative_intensity": 0, "raman_active": false, "kinetic_energy": "N 71%", "motion": "turns CN₂ groups"}, {"frequency_cm-1": 259, "symmetry": "Bg", "relative_intensity": null, "raman_active": true, "kinetic_energy": "N 69%"}, {"frequency_cm-1": 261, "symmetry": "Bu (⊥ b)", "relative_intensity": 3, "raman_active": false, "kinetic_energy": "N 72%"}, {"frequency_cm-1": 264, "symmetry": "Ag", "relative_intensity": null, "raman_active": true, "kinetic_energy": "N 81%", "motion": "turns CN₂ groups"}, {"frequency_cm-1": 273, "symmetry": "Au (∥ b)", "relative_intensity": 1, "raman_active": false, "kinetic_energy": "N 64%, C 33%", "motion": "shifts CN₂ groups"}, {"frequency_cm-1": 288, "symmetry": "Ag", "relative_intensity": null, "raman_active": true, "kinetic_energy": "N 82%"}, {"frequency_cm-1": 292, "symmetry": "Bu (⊥ b)", "relative_intensity": 0, "raman_active": false, "kinetic_energy": "N 58%, C 15%"}, {"frequency_cm-1": 297, "symmetry": "Bg", "relative_intensity": null, "raman_active": true, "kinetic_energy": "N 55%, Al 21%, C 19%", "motion": "shifts CN₂ groups"}, {"frequency_cm-1": 305, "symmetry": "Ag", "relative_intensity": null, "raman_active": true, "kinetic_energy": "N 77%, C 18%"}, {"frequency_cm-1": 313, "symmetry": "Au (∥ b)", "relative_intensity": 0, "raman_active": false, "kinetic_energy": "N 80%, C 17%"}, {"frequency_cm-1": 321, "symmetry": "Bg", "relative_intensity": null, "raman_active": true, "kinetic_energy": "N 50%, C 20%, Li 16%", "motion": "shifts CN₂ groups"}, {"frequency_cm-1": 332, "symmetry": "Bu (⊥ b)", "relative_intensity": 0, "raman_active": false, "kinetic_energy": "N 65%"}, {"frequency_cm-1": 351, "symmetry": "Ag", "relative_intensity": null, "raman_active": true, "kinetic_energy": "N 53%, Li 20%, C 16%"}, {"frequency_cm-1": 353, "symmetry": "Au (∥ b)", "relative_intensity": 7, "raman_active": false, "kinetic_energy": "Li 62%, N 27%"}, {"frequency_cm-1": 366, "symmetry": "Au (∥ b)", "relative_intensity": 0, "raman_active": false, "kinetic_energy": "N 60%, Li 19%, Al 18%"}, {"frequency_cm-1": 381, "symmetry": "Ag", "relative_intensity": null, "raman_active": true, "kinetic_energy": "Li 57%, N 34%"}, {"frequency_cm-1": 424, "symmetry": "Bg", "relative_intensity": null, "raman_active": true, "kinetic_energy": "Li 88%"}, {"frequency_cm-1": 432, "symmetry": "Bu (⊥ b)", "relative_intensity": 2, "raman_active": false, "kinetic_energy": "Li 82%"}, {"frequency_cm-1": 489, "symmetry": "Au (∥ b)", "relative_intensity": 0, "raman_active": false, "kinetic_energy": "N 69%, C 29%"}, {"frequency_cm-1": 492, "symmetry": "Ag", "relative_intensity": null, "raman_active": true, "kinetic_energy": "N 67%, C 31%"}, {"frequency_cm-1": 567, "symmetry": "Bg", "relative_intensity": null, "raman_active": true, "kinetic_energy": "Al 45%, C 32%, N 22%", "motion": "stretches Al–N"}, {"frequency_cm-1": 568, "symmetry": "Bu (⊥ b)", "relative_intensity": 1, "raman_active": false, "kinetic_energy": "Al 44%, C 32%, N 23%", "motion": "stretches Al–N"}, {"frequency_cm-1": 571, "symmetry": "Bu (⊥ b)", "relative_intensity": 1, "raman_active": false, "kinetic_energy": "Al 44%, C 31%, N 24%"}, {"frequency_cm-1": 571, "symmetry": "Bg", "relative_intensity": null, "raman_active": true, "kinetic_energy": "Al 46%, C 33%, N 21%", "motion": "stretches Al–N"}, {"frequency_cm-1": 581, "symmetry": "Au (∥ b)", "relative_intensity": 7, "raman_active": false, "kinetic_energy": "Al 46%, N 30%, C 24%", "motion": "stretches Al–N"}, {"frequency_cm-1": 584, "symmetry": "Ag", "relative_intensity": null, "raman_active": true, "kinetic_energy": "Al 54%, C 24%, N 22%", "motion": "stretches Al–N"}, {"frequency_cm-1": 620, "symmetry": "Bu (⊥ b)", "relative_intensity": 0, "raman_active": false, "kinetic_energy": "C 71%, N 29%", "motion": "bends CN₂ groups"}, {"frequency_cm-1": 623, "symmetry": "Au (∥ b)", "relative_intensity": 0, "raman_active": false, "kinetic_energy": "C 70%, N 30%", "motion": "bends CN₂ groups"}, {"frequency_cm-1": 624, "symmetry": "Ag", "relative_intensity": null, "raman_active": true, "kinetic_energy": "C 70%, N 30%", "motion": "bends CN₂ groups"}, {"frequency_cm-1": 634, "symmetry": "Bg", "relative_intensity": null, "raman_active": true, "kinetic_energy": "C 68%, N 31%", "motion": "bends CN₂ groups"}, {"frequency_cm-1": 635, "symmetry": "Ag", "relative_intensity": null, "raman_active": true, "kinetic_energy": "C 69%, N 31%", "motion": "bends CN₂ groups"}, {"frequency_cm-1": 640, "symmetry": "Bu (⊥ b)", "relative_intensity": 0, "raman_active": false, "kinetic_energy": "C 69%, N 31%", "motion": "bends CN₂ groups"}, {"frequency_cm-1": 650, "symmetry": "Au (∥ b)", "relative_intensity": 0, "raman_active": false, "kinetic_energy": "C 67%, N 33%", "motion": "bends CN₂ groups"}, {"frequency_cm-1": 652, "symmetry": "Bg", "relative_intensity": null, "raman_active": true, "kinetic_energy": "C 66%, N 34%", "motion": "bends CN₂ groups"}, {"frequency_cm-1": 703, "symmetry": "Bu (⊥ b)", "relative_intensity": 4, "raman_active": false, "kinetic_energy": "N 47%, C 42%", "motion": "bends CN₂ groups"}, {"frequency_cm-1": 707, "symmetry": "Bu (⊥ b)", "relative_intensity": 3, "raman_active": false, "kinetic_energy": "N 47%, C 42%", "motion": "bends CN₂ groups"}, {"frequency_cm-1": 709, "symmetry": "Bg", "relative_intensity": null, "raman_active": true, "kinetic_energy": "N 47%, C 42%", "motion": "bends CN₂ groups"}, {"frequency_cm-1": 711, "symmetry": "Au (∥ b)", "relative_intensity": 0, "raman_active": false, "kinetic_energy": "C 51%, N 49%", "motion": "bends CN₂ groups"}, {"frequency_cm-1": 711, "symmetry": "Ag", "relative_intensity": null, "raman_active": true, "kinetic_energy": "C 51%, N 48%", "motion": "bends CN₂ groups"}, {"frequency_cm-1": 715, "symmetry": "Au (∥ b)", "relative_intensity": 0, "raman_active": false, "kinetic_energy": "N 50%, C 46%", "motion": "bends CN₂ groups"}, {"frequency_cm-1": 722, "symmetry": "Bg", "relative_intensity": null, "raman_active": true, "kinetic_energy": "N 48%, C 42%", "motion": "bends CN₂ groups"}, {"frequency_cm-1": 728, "symmetry": "Ag", "relative_intensity": null, "raman_active": true, "kinetic_energy": "N 50%, C 47%", "motion": "bends CN₂ groups"}, {"frequency_cm-1": 1330, "symmetry": "Au (∥ b)", "relative_intensity": 3, "raman_active": false, "kinetic_energy": "N 98%", "motion": "stretches C–N symmetrically"}, {"frequency_cm-1": 1333, "symmetry": "Bu (⊥ b)", "relative_intensity": 0, "raman_active": false, "kinetic_energy": "N 98%", "motion": "stretches C–N symmetrically"}, {"frequency_cm-1": 1333, "symmetry": "Bg", "relative_intensity": null, "raman_active": true, "kinetic_energy": "N 98%", "motion": "stretches C–N symmetrically"}, {"frequency_cm-1": 1339, "symmetry": "Ag", "relative_intensity": null, "raman_active": true, "kinetic_energy": "N 98%", "motion": "stretches C–N symmetrically"}, {"frequency_cm-1": 1342, "symmetry": "Bu (⊥ b)", "relative_intensity": 0, "raman_active": false, "kinetic_energy": "N 99%", "motion": "stretches C–N symmetrically"}, {"frequency_cm-1": 1345, "symmetry": "Bg", "relative_intensity": null, "raman_active": true, "kinetic_energy": "N 99%", "motion": "stretches C–N symmetrically"}, {"frequency_cm-1": 1346, "symmetry": "Au (∥ b)", "relative_intensity": 0, "raman_active": false, "kinetic_energy": "N 100%", "motion": "stretches C–N symmetrically"}, {"frequency_cm-1": 1349, "symmetry": "Ag", "relative_intensity": null, "raman_active": true, "kinetic_energy": "N 99%", "motion": "stretches C–N symmetrically"}, {"frequency_cm-1": 2099, "symmetry": "Bu (⊥ b)", "relative_intensity": 1, "raman_active": false, "kinetic_energy": "C 70%, N 30%", "motion": "stretches C–N antisymmetrically"}, {"frequency_cm-1": 2102, "symmetry": "Bg", "relative_intensity": null, "raman_active": true, "kinetic_energy": "C 70%, N 30%", "motion": "stretches C–N antisymmetrically"}, {"frequency_cm-1": 2104, "symmetry": "Bg", "relative_intensity": null, "raman_active": true, "kinetic_energy": "C 69%, N 31%", "motion": "stretches C–N antisymmetrically"}, {"frequency_cm-1": 2106, "symmetry": "Bu (⊥ b)", "relative_intensity": 1, "raman_active": false, "kinetic_energy": "C 69%, N 31%", "motion": "stretches C–N antisymmetrically"}, {"frequency_cm-1": 2110, "symmetry": "Ag", "relative_intensity": null, "raman_active": true, "kinetic_energy": "C 70%, N 30%", "motion": "stretches C–N antisymmetrically"}, {"frequency_cm-1": 2124, "symmetry": "Au (∥ b)", "relative_intensity": 100, "raman_active": false, "kinetic_energy": "C 71%, N 29%", "motion": "stretches C–N antisymmetrically"}, {"frequency_cm-1": 2130, "symmetry": "Ag", "relative_intensity": null, "raman_active": true, "kinetic_energy": "C 69%, N 31%", "motion": "stretches C–N antisymmetrically"}, {"frequency_cm-1": 2265, "symmetry": "Au (∥ b)", "relative_intensity": 0, "raman_active": false, "kinetic_energy": "C 68%, N 32%", "motion": "stretches C–N antisymmetrically"}]}, "ground_state": {"method": "r²SCAN", "program": "dft", "energy_above_hull_meV_per_atom": 7, "magnetic_order": "none"}, "notes_on_the_results": {"notes": ["The Born charges, as means over directions and each element's atoms, are 1.15 for Li, 2.61 for Sr, 3.07 for Al, 1.42 for C and −1.89 for N. A line's dipole needn't follow from the mean Born charges, since their principal values run from 2.54 to 3.98 for Al, from −0.07 to 4.29 for C and from −3.81 to −0.72 for N.", "The lowest vibration at Γ, at 12 cm⁻¹, is too near zero to tell whether the crystal would distort."]}, "run_times": {"this_property": ["r²SCAN DFPT Γ-point phonons, permittivity and Born charges with their ground state (32 atoms, 24 k-points, further k-points of its own for the field's response): 1.8 min on 16 vCPUs (Intel Xeon)."]}}